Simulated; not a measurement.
{"formula": "K2SiP2", "space_group": "Ibam", "property": "refractive index and optical absorption", "method": {"name": "r²SCAN+rVV10 by independent particles, moved to HSE06's gap, without excitons, local fields, phonons or spin–orbit coupling", "program": "dft", "known_error": "In our tests on 54 crystals with direct gaps over 1.2 eV, it missed the refractive index measured below the gap by 3% on average, while Abbe numbers were about a quarter too high, and absorption near the edge was often only half the measured."}, "notes": ["The onsets share the error of HSE06's gap. In our tests on 150 semiconductors to which it gave 1 to 4 eV, HSE06 missed the measured gap by 0.3 eV on average, and was up to about 1 eV too narrow in ionic ones.", "Coordinates of k are in the reciprocal axes of the conventional cell.", "The remaining notes are on the crystal's structure and ground state.", "The gap in r²SCAN+rVV10 is typically 20 to 30% too narrow, by our tests."], "structure": {"cell": {"a": 6.805, "b": 12.898, "c": 6.071}, "sites": [["K", "8j", 0.1603, 0.3536, 0], ["Si", "4a", 0, 0, 0.25], ["P", "8j", 0.1666, 0.0968, 0]], "relaxed_in": "r²SCAN+rVV10", "starting_structure": "a calculated one from the Materials Project"}, "values": {"refractive_index_at_long_wavelengths": 2.33, "electronic_permittivity": 5.44, "refractive_index_at_589_nm": 2.52, "refractive_index_at_589_nm_by_polarisation": {"along a": 2.35, "along b": 2.42, "along c": 2.76}, "birefringence_at_long_wavelengths": 0.313, "birefringence_at_589_nm": 0.409, "abbe_number": null, "onset_of_direct_absorption_at_1_per_μm_eV": 2.58, "onset_above_band_gap_eV": 0.6, "onset_of_direct_absorption_at_10_per_μm_eV": 3.06, "direct_absorption_at_589_nm_per_μm": 0, "efficiency_of_an_ideal_solar_cell_0.5_μm_thick_by_direct_absorption_percent": 7.7}, "ground_state": {"method": "r²SCAN+rVV10", "program": "dft", "energy_above_hull_meV_per_atom": 0, "magnetic_order": "none"}, "notes_on_the_results": {"notes": ["Every transition is moved up by 0.54 eV, which makes the least direct gap 2.55 eV, as in HSE06. The band gap in HSE06 is 1.98 eV, and without phonons nothing is absorbed between the two.", "The transition across r²SCAN+rVV10's least direct gap, at the zone-boundary point k = (0, 1, 0), is weak: its Kane energy 2|p|²/m is 0.47 eV, as a mean over polarisations (0.00 along a, 0.00 along b and 1.4 along c). The first transition at that point whose mean Kane energy is 1 eV or more lies 1.15 eV higher.", "Some polarisation reaches 1 per μm at 2.55 eV, and at 2.88 eV all of them do, a spread of 0.33 eV. By axis, it is first reached at 2.88 eV along a, 2.69 eV along b and 2.55 eV along c.", "Up to 10 eV, the mean ε₂, smoothed, has peaks of 9.6 at 4.6 eV, 9.4 at 5.5 eV and 8.1 at 6.6 eV.", "The mean index rises by 0.2241 from 656 to 486 nm, for an Abbe number of 6.8, which doesn't count, since the crystal absorbs at or near those wavelengths.", "Sunlight (AM1.5G) offers 15.1 mA/cm² above the band gap of 1.98 eV, of which a film 500 nm thick on a mirror, with no reflection at its front, absorbs 5.1 by direct transitions. With only the radiative loss of a perfect absorber with that gap, a film's efficiency would be 7.7%. With so indirect a gap a real film also absorbs with a phonon's help, as silicon does, and could be far more efficient."]}, "run_times": {"this_property": ["HSE06 single point with band energies (10 atoms, 75 k-points, bands at 6 k-points): 20 s on 16 vCPUs (AMD EPYC).", "r²SCAN+rVV10 single point with independent-particle optics, 2 runs (10 atoms, 72 k-points): 21 s (1 k-point for the optics, 19 empty bands) and 2.1 min (49 empty bands) on 4 vCPUs (AMD EPYC).", "Together these used 15 vCPU-minutes."]}}